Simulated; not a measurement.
{"formula": "CaRhIn4", "space_group": "Pmma", "property": "Bader charges", "method": {"name": "r²SCAN, with Bader's analysis of the density", "program": "our DFT code", "known_error": "In our tests on over 100 crystals, our DFT code's and VASP's mean charges of an element differed by 0.01 e in the median, and by about 0.3 e at most, in perchlorates, where our DFT code's match a calculation with all the electrons."}, "notes": ["Sites are numbered by element in the order of the structure's list, and are given only where an element's atoms differ by 0.05 e or more.", "A Bader charge is not an oxidation state: in a salt it's usually smaller, and in an alloy it also counts how the atoms share the space.", "Our own script averages the atoms' charges, and gives any maximum of the density on a bond between two like atoms of a non-metal or metalloid to those atoms.", "Electrons between the atoms, as in an electride, count as an atom's unless the density has a maximum there."], "values": {"mean_charges_e": {"Ca": 1.38, "Rh": -1.1, "In": -0.07}, "charges_of_unlike_sites_e": {"In1": 0.2, "In2": -0.19, "In3": -0.15}, "mean_basin_volumes_Å3": {"Ca": 15.4, "Rh": 21.9, "In": 25.2}}, "structure": {"cell": {"a": 8.681, "b": 4.263, "c": 7.467}, "sites": [["Ca", "2e", 0.25, 0, 0.3991], ["Rh", "2e", 0.25, 0, 0.8072], ["In", "2a", 0, 0, 0], ["In", "2f", 0.25, 0.5, 0.0654], ["In", "4j", 0.0654, 0.5, 0.6863]], "relaxed_in": "r²SCAN", "starting_structure": "a calculated one from the Materials Project"}, "ground_state": {"method": "r²SCAN", "program": "our DFT code", "energy_above_hull_meV_per_atom": 0, "magnetic_order": "none"}, "run_times": {"this_property": ["Our DFT code, r²SCAN single point with Bader charges (12 atoms, 320 k-points): 9 s on 16 vCPUs (AMD EPYC)."]}}